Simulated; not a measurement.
{"formula": "SrLaPd10", "space_group": "Pmmm", "property": "plasma frequency and Fermi velocity", "method": {"name": "r²SCAN", "program": "The DFT code and BoltzTraP2 26.3.1", "known_error": "In our tests on 28 metals, its plasma frequencies missed the measured ones by 13% in the median and were mostly too high, most of all in the magnets Fe and FeSn, at 1.7 and 2.6 times the measured."}, "notes": ["BoltzTraP2 interpolated the bands from 2820 irreducible k-points. The sums over the Fermi surface are at 300 K, without spin–orbit coupling. The plasma frequency is Drude's, unscreened. All electrons are taken to have one mean free path λ, which isn't calculated. Correlations that make electrons heavier are left out."], "structure": {"cell": {"a": 4.43, "b": 5.386, "c": 9.304}, "sites": [["Sr", "1a", 0, 0, 0], ["La", "1g", 0, 0.5, 0.5], ["Pd", "1d", 0.5, 0, 0.5], ["Pd", "1f", 0.5, 0.5, 0], ["Pd", "2q", 0, 0, 0.3374], ["Pd", "2r", 0, 0.5, 0.1721], ["Pd", "4v", 0.5, 0.251, 0.2522]], "relaxed_in": "r²SCAN", "starting_structure": "a calculated one from the Alexandria database"}, "values": {"plasma_frequency_eV": 4.04, "rms_fermi_velocity_1e5_m_per_s": 3.56, "resistivity_times_mean_free_path_1e-16_ohm_m2": 11.8, "lowest_plasma_frequency_eV": 3.22, "highest_plasma_frequency_eV": 4.91, "resistivity_times_mean_free_path_along_best_axis_1e-16_ohm_m2": 7.53, "resistivity_times_mean_free_path_along_worst_axis_1e-16_ohm_m2": 18.7}, "ground_state": {"method": "r²SCAN", "program": "dft", "energy_above_hull_meV_per_atom": 0, "magnetic_order": "none"}, "notes_on_the_results": {"notes": ["The plasma frequency is 4.91 eV along a, 3.82 along b and 3.22 along c, with a root mean square of 4.04. On their own k-mesh, these sums have 0.92 states per eV and atom at the Fermi level.", "The resistivity times λ is 7.53 × 10⁻¹⁶ Ω m² along a, 14.6 along b and 18.7 along c, with a harmonic mean of 11.8."]}, "run_times": {"this_property": ["r²SCAN single point with band energies, 13 runs (12 atoms, 210 k-points): from 13 s (bands at 72 k-points) to 37 s (bands at 705 k-points) on 16 vCPUs (AMD EPYC), summing to 5.6 min.", "BoltzTraP2, band interpolation and Boltzmann transport, 5 runs (12 atoms, 8 bands): from 4 s (72 irreducible k-points) to 47 s (2,820 irreducible k-points) on 4 vCPUs (AMD EPYC), summing to 69 s.", "Together these used 94 vCPU-minutes."]}}